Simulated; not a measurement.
{"material": "Pnma PdSi(111) on P6₃/mmc CuS(0001)", "family": "joints between two conductors", "design": {"substrate": "CuS", "film": "PdSi", "fit": 1}, "method": "One abrupt interface between two stoichiometric slabs in vacuum, at 0 K, with the film strained to the substrate. Indices are on the axes of each space group's standard setting. Each crystal was relaxed beforehand in r²SCAN+rVV10 in VASP. The learned potential PET-MAD ranked its faces and endings, and with D3 chose the arrangement, and but for magnetic metals and some other magnets set the film's thinning and inner displacements and each slab's far face, which DFT holds as they are. r²SCAN+rVV10 in our DFT code (PAW, 480 eV, dipole correction) relaxed up to 6 Å on each side of the interface, and the same atoms of each slab alone, for up to three pairs of endings. The values are those of the pair with the highest work of separation less the cost of its two cuts, which is the potential's less what the bare slabs gain in DFT.", "check_against_measurements": {"summary": "The works were compared with published values for 30 pairs. The 6 pairs of solid elements, whose values rest on estimated surface energies, were 0.27 J/m² off (root mean square), but the 24 of a metal on a carbide, nitride or boride, mostly measured as liquid drops and then raised by 28% (the median by which the solid metals' calculated surface energies exceed their liquids' measured surface tensions), were 1.3 J/m² too high on average, and their differences hardly beat predicting none (1.15 against 1.26 J/m²). The work functions of 41 faces, nearly all of elements, were 0.31 eV off, and 0.11 eV too low on average. Works between other compounds, and the distance, are unchecked. About a fifth of the library was added after this comparison: most of its magnets, ordered alloys and semimetals, every crystal of over 24 atoms, and those with Pr, Nd or a noble gas.", "properties": {"work of separation": {"bar": "missed, with an error in a change of 1.18 J/m², against a bar of 0.45 and 1.44 for predicting no change", "least_change_taken_as_resolved": "1.45 J/m²"}, "contact potential": {"bar": "missed, with an error in a change of 0.41 eV, against a bar of 0.30 and 0.82 for predicting no change", "least_change_taken_as_resolved": "0.45 eV"}}}, "warnings": ["Nothing tests how far the two crystals would react in time, or whether this interface could be grown. Other faces, endings or oxygen contents can give very different values."], "substrate": {"formula": "CuS", "space_group": "P6_3/mmc", "lattice_lengths_A": [3.755, 3.755, 16.253], "face": "(0001)", "cells_in_the_ending": 1, "outer_planes_before_relaxing": "Cu, S at 0.7 Å, S at 2.8 Å", "on_the_relaxed_bare_face": "each element's outermost atom lies at a depth of 0.0 Å for Cu and 0.2 Å for S", "bare_work_function_eV": 3.75}, "film": {"formula": "PdSi", "space_group": "Pnma", "lattice_lengths_A": [5.599, 3.411, 6.148], "face": "(111)", "cells_in_the_ending": 1, "outer_planes_before_relaxing": "Pd, PdSi at 0.9 Å, PdSi₂ at 1.2 Å, Si at 1.6 Å (the cut goes through a plane of Pd₂, and leaves it partly filled, with Pd)", "on_the_relaxed_bare_face": "each element's outermost atom lies at a depth of 0.0 Å for Pd and 0.4 Å for Si", "note": "The lattice lengths are the unstrained crystal's, and the bare levels the strained film's.", "bare_work_function_eV": 4.84}, "fit": "2 cells of PdSi(111) on 7 of CuS(0001), with [1-10] along [1-100], in 85.5 Å² and 164 atoms; the film is strained by −0.5% and −3.7% in the plane and +1.9% along its normal", "values": {"work_of_separation_J_per_m2": 1.5, "shortest_distance_across_A": 2.32, "contact_potential_eV": 1.09}, "standard_errors": {"work_of_separation_J_per_m2": 0.04, "contact_potential_eV": 0.18, "shortest_distance_across_A": 0.01}, "definitions": {"work_of_separation_J_per_m2": "The energy to part the interface into two relaxed slabs, with the film still strained.", "shortest_distance_across_A": "The shortest distance between an atom of the substrate and one of the film.", "contact_potential_eV": "The film's work function less the substrate's, on the bare faces that join.", "standard_errors": "Rough allowances for tied endings, a field in a slab, charge in r²SCAN's bands or a semimetal's gap on the k-mesh. They aren't statistical, and leave out the method's own error."}, "search": ["the learned potential PET-MAD, with D3's dispersion, relaxed 96 placings of 6 pairs of endings, and has a work of separation of 1.66 J/m² for this one", "CuS ends, before relaxing and in one cell of its face, in Cu, S at 0.7 Å, S at 2.8 Å", "PdSi ends, before relaxing and in one cell of its face, in Pd, PdSi at 0.9 Å, PdSi₂ at 1.2 Å, Si at 1.6 Å (the cut goes through a plane of Pd₂, and leaves it partly filled, with Pd)"], "other_endings": ["in the same DFT with PdSi ending in Pd₂, PdSi at 1.2 Å, PdSi₂ at 1.5 Å, Si at 1.8 Å, which ranks 0.01 J/m² behind: contact potential +0.74 eV and work of separation 1.58 J/m², with a bare work function of 4.49 eV for PdSi and Si–Cu nearest across (its joined cell's furthest atom, of Cu, moved 0.57 Å)", "in the same DFT with CuS ending in CuS, Cu at 2.3 Å and PdSi ending in Pd₂, PdSi at 1.2 Å, PdSi₂ at 1.5 Å, Si at 1.8 Å, which ranks 0.15 J/m² behind: contact potential −1.15 eV and work of separation 1.44 J/m², with a bare work function of 5.64 eV for CuS, a bare work function of 4.49 eV for PdSi and Si–Cu nearest across (its joined cell's furthest atom, of Cu, moved 0.95 Å)", "another pair of endings ties with the first, in this ranking or in the potential's alone, so its values could have come first"], "bonding": "shortest distance across 2.32 Å (Si–Cu, the film's atom first); contacts within 1.17 times their covalent radii and 0.7 Å of both atoms' shortest: Si–Cu 7.0 per nm² at 2.32–2.52 Å, Pd–S 1.2 per nm² at 2.49 Å, Pd–Cu 11.7 per nm² at 2.51–3.10 Å", "structure": {"cell_A": [[0.0, 6.504, 0.0], [-13.142, -3.252, 0.0], [0.0, 0.0, 40.96]], "symbols": "Cu S Cu S S Cu Cu S Cu S S Cu Cu S Cu S S Cu Cu S Cu S S Cu Cu S Cu S S Cu Cu S Cu S S Cu Cu S Cu S S Cu Cu S Cu S S Cu Cu S Cu S S Cu Cu S Cu S S Cu Cu S Cu S S Cu Cu S Cu S S Cu Cu S Cu S S Cu Cu S Cu S S Cu Pd Si Pd Si Si Pd Si Pd Pd Si Pd Si Si Pd Si Pd Pd Si Pd Si Si Pd Si Pd Pd Si Pd Si Si Pd Si Pd Pd Si Pd Si Si Pd Si Pd Pd Si Pd Si Si Pd Si Pd Pd Si Pd Si Si Pd Si Pd Pd Si Pd Si Si Pd Si Pd Pd Si Pd Si Si Pd Si Pd Pd Si Pd Si Si Pd Si Pd", "substrate_atoms": 84, "positions_from_the_learned_potential_A": [[-11.27, 2.16, 6.56], [-9.39, 1.08, 6.57], [-9.38, 1.08, 8.85], [-11.26, -0.0, 9.59], [-11.26, 0.0, 11.69], [-11.26, 2.17, 12.38], [-9.39, 1.08, 14.71], [-11.26, 2.17, 14.71], [-11.26, 2.17, 17.04], [-11.3, -0.02, 17.67], [-11.3, 0.0, 19.79], [-9.37, 1.03, 20.47], [-7.52, 2.16, 6.56], [-5.64, 1.08, 6.57], [-5.63, 1.08, 8.85], [-7.51, -0.0, 9.59], [-7.51, 0.0, 11.69], [-7.51, 2.17, 12.38], [-5.63, 1.08, 14.71], [-7.51, 2.17, 14.71], [-7.53, 2.12, 17.03], [-7.56, -0.06, 17.69], [-7.58, -0.13, 19.82], [-5.81, 1.06, 20.32], [-9.39, -1.09, 6.56], [-7.52, 4.33, 6.57], [-7.51, 4.33, 8.85], [-9.39, 3.25, 9.59], [-9.39, 3.25, 11.69], [-9.39, -1.08, 12.38], [-7.51, 4.34, 14.71], [-9.39, -1.08, 14.71], [-9.44, -1.15, 17.02], [-9.38, 3.21, 17.77], [-9.32, 3.24, 19.91], [-7.38, 4.24, 20.78], [-3.76, 2.16, 6.56], [-1.88, 1.08, 6.57], [-1.87, 1.08, 8.85], [-3.75, -0.0, 9.59], [-3.76, 0.0, 11.69], [-3.76, 2.17, 12.38], [-1.88, 1.08, 14.71], [-3.76, 2.17, 14.71], [-3.74, 2.2, 17.03], [-3.76, 0.02, 17.64], [-3.75, -0.04, 19.8], [-1.89, 1.07, 20.61], [-5.64, -1.09, 6.56], [-3.76, 4.33, 6.57], [-3.75, 4.33, 8.85], [-5.63, 3.25, 9.59], [-5.63, 3.25, 11.69], [-5.63, -1.08, 12.38], [-3.76, 4.34, 14.71], [-5.63, -1.08, 14.71], [-5.64, -1.06, 17.01], [-5.65, 3.26, 17.65], [-5.61, 3.23, 19.75], [-3.78, 4.33, 20.63], [-0.01, 2.16, 6.56], [-11.27, -2.17, 6.57], [-11.26, -2.17, 8.85], [-13.14, 3.25, 9.59], [0.0, 0.0, 11.69], [0.0, 2.17, 12.38], [-11.26, -2.17, 14.71], [0.0, 2.17, 14.71], [-0.05, 2.17, 17.03], [-0.01, 6.5, 17.69], [-0.02, 0.02, 19.82], [-11.28, -2.12, 20.51], [-1.88, 5.42, 6.56], [-0.01, 4.33, 6.57], [-13.14, 1.08, 8.85], [-1.88, 3.25, 9.59], [-1.88, 3.25, 11.69], [-1.88, 5.42, 12.38], [0.0, 4.34, 14.71], [-1.88, 5.42, 14.71], [-1.89, 5.41, 17.03], [-1.88, 3.28, 17.79], [-1.85, 3.28, 19.92], [-13.11, 1.15, 20.73], [-0.69, 0.02, 34.4], [-1.22, 4.23, 34.0], [-6.11, 4.16, 33.61], [-5.04, 1.73, 33.71], [-4.41, -0.59, 33.6], [-3.44, 3.47, 33.36], [-1.84, 1.73, 33.18], [-2.33, 5.84, 32.31], [-6.27, 0.06, 32.0], [-0.15, 2.58, 31.32], [-5.02, 2.49, 31.08], [-4.16, 0.09, 30.92], [-3.24, 4.09, 30.94], [-2.37, 1.7, 30.69], [-0.69, 0.0, 30.48], [-1.15, 4.12, 29.72], [-5.09, 4.86, 29.42], [-5.54, 2.48, 28.68], [-3.85, 0.77, 28.43], [-3.0, 4.86, 28.23], [-2.06, 2.39, 28.28], [-1.2, -0.03, 28.07], [-6.08, -0.1, 27.83], [-6.54, 4.01, 27.09], [-3.91, 3.12, 26.77], [-4.39, 0.74, 26.03], [-2.68, 5.55, 25.86], [-1.78, 3.16, 25.63], [-0.87, 0.65, 25.62], [-6.59, -0.13, 25.39], [-4.91, 4.66, 25.17], [-5.36, 2.29, 24.44], [-2.7, 1.44, 24.29], [-3.17, 5.47, 23.44], [-1.56, 3.77, 23.22], [-0.78, 1.32, 22.74], [-6.46, 0.68, 22.7], [-5.48, 4.7, 22.84], [-3.78, 2.98, 22.56], [-4.13, 0.67, 22.15], [-7.26, 1.65, 34.4], [-7.79, -0.64, 34.0], [-12.68, -0.71, 33.61], [-11.61, 3.36, 33.71], [-10.98, 1.03, 33.6], [-10.01, -1.41, 33.36], [-8.41, 3.35, 33.18], [-8.9, 0.96, 32.31], [-12.84, 1.69, 32.0], [-6.72, 4.2, 31.32], [-11.59, -2.39, 31.08], [-10.73, 1.72, 30.92], [-9.81, -0.79, 30.94], [-8.94, 3.33, 30.69], [-7.26, 1.63, 30.48], [-7.72, -0.76, 29.72], [-11.66, -0.01, 29.42], [-12.11, -2.4, 28.68], [-10.42, 2.4, 28.43], [-9.57, -0.02, 28.23], [-8.63, 4.02, 28.28], [-7.77, 1.6, 28.07], [-12.65, 1.52, 27.83], [-13.09, -0.86, 27.1], [-10.47, -1.75, 26.77], [-10.92, 2.36, 26.02], [-9.25, 0.66, 25.77], [-8.37, -1.73, 25.56], [-7.45, 2.28, 25.58], [-0.02, 4.76, 25.44], [-11.47, -0.22, 25.14], [-11.92, -2.62, 24.47], [-9.27, 3.03, 24.16], [-9.77, 0.65, 23.27], [-8.12, -1.05, 23.12], [-7.24, 2.97, 22.8], [-0.03, 5.54, 22.91], [-12.11, -0.27, 22.85], [-10.34, -1.88, 22.61], [-10.98, 2.3, 22.09]], "relaxed_positions_A": [[-11.27, 2.16, 6.56], [-9.39, 1.08, 6.57], [-9.38, 1.08, 8.85], [-11.26, -0.0, 9.59], [-11.26, 0.0, 11.69], [-11.26, 2.17, 12.38], [-9.39, 1.08, 14.71], [-11.26, 2.17, 14.71], [-11.25, 2.17, 17.03], [-11.28, -0.03, 17.66], [-11.31, -0.01, 19.78], [-9.4, 1.06, 20.32], [-7.52, 2.16, 6.56], [-5.64, 1.08, 6.57], [-5.63, 1.08, 8.85], [-7.51, -0.0, 9.59], [-7.51, 0.0, 11.69], [-7.51, 2.17, 12.38], [-5.63, 1.08, 14.71], [-7.51, 2.17, 14.71], [-7.52, 2.09, 17.03], [-7.53, -0.09, 17.7], [-7.58, -0.13, 19.83], [-5.79, 1.03, 20.35], [-9.39, -1.09, 6.56], [-7.52, 4.33, 6.57], [-7.51, 4.33, 8.85], [-9.39, 3.25, 9.59], [-9.39, 3.25, 11.69], [-9.39, -1.08, 12.38], [-7.51, 4.34, 14.71], [-9.39, -1.08, 14.71], [-9.42, -1.15, 17.02], [-9.35, 3.2, 17.76], [-9.33, 3.26, 19.89], [-7.36, 4.26, 20.78], [-3.76, 2.16, 6.56], [-1.88, 1.08, 6.57], [-1.87, 1.08, 8.85], [-3.75, -0.0, 9.59], [-3.76, 0.0, 11.69], [-3.76, 2.17, 12.38], [-1.88, 1.08, 14.71], [-3.76, 2.17, 14.71], [-3.73, 2.17, 17.04], [-3.73, -0.01, 17.67], [-3.75, -0.06, 19.85], [-1.86, 1.04, 20.64], [-5.64, -1.09, 6.56], [-3.76, 4.33, 6.57], [-3.75, 4.33, 8.85], [-5.63, 3.25, 9.59], [-5.63, 3.25, 11.69], [-5.63, -1.08, 12.38], [-3.76, 4.34, 14.71], [-5.63, -1.08, 14.71], [-5.61, -1.08, 17.03], [-5.65, 3.23, 17.64], [-5.63, 3.2, 19.75], [-3.81, 4.29, 20.59], [-0.01, 2.16, 6.56], [-11.27, -2.17, 6.57], [-11.26, -2.17, 8.85], [-13.14, 3.25, 9.59], [0.0, 0.0, 11.69], [0.0, 2.17, 12.38], [-11.26, -2.17, 14.71], [0.0, 2.17, 14.71], [-0.06, 2.17, 17.04], [-0.0, 6.5, 17.7], [0.01, 0.01, 19.83], [-11.29, -2.11, 20.55], [-1.88, 5.42, 6.56], [-0.01, 4.33, 6.57], [-13.14, 1.08, 8.85], [-1.88, 3.25, 9.59], [-1.88, 3.25, 11.69], [-1.88, 5.42, 12.38], [0.0, 4.34, 14.71], [-1.88, 5.42, 14.71], [-1.87, 5.4, 17.03], [-1.88, 3.26, 17.81], [-1.85, 3.27, 19.94], [-13.07, 1.13, 20.72], [-0.73, 0.08, 34.5], [-1.26, 4.3, 34.1], [-6.15, 4.23, 33.7], [-5.08, 1.8, 33.81], [-4.45, -0.53, 33.69], [-3.48, 3.53, 33.46], [-1.87, 1.79, 33.27], [-2.36, 5.9, 32.41], [-6.31, 0.13, 32.09], [-0.18, 2.64, 31.42], [-5.06, 2.55, 31.18], [-4.19, 0.15, 31.02], [-3.28, 4.15, 31.04], [-2.4, 1.77, 30.78], [-0.72, 0.07, 30.58], [-1.19, 4.18, 29.81], [-5.12, 4.93, 29.52], [-5.58, 2.54, 28.78], [-3.88, 0.84, 28.53], [-3.03, 4.92, 28.33], [-2.09, 2.46, 28.37], [-1.24, 0.03, 28.17], [-6.12, -0.04, 27.93], [-6.58, 4.05, 27.15], [-3.94, 3.16, 26.87], [-4.38, 0.79, 26.09], [-2.7, 5.57, 25.93], [-1.82, 3.19, 25.68], [-0.86, 0.66, 25.72], [-6.59, -0.1, 25.47], [-4.94, 4.65, 25.23], [-5.35, 2.3, 24.47], [-2.67, 1.41, 24.32], [-3.15, 5.48, 23.48], [-1.57, 3.74, 23.27], [-0.71, 1.31, 22.81], [-6.48, 0.64, 22.74], [-5.47, 4.72, 22.88], [-3.77, 3.01, 22.59], [-4.12, 0.68, 22.2], [-7.3, 1.71, 34.5], [-7.83, -0.58, 34.1], [-12.72, -0.65, 33.7], [-11.65, 3.42, 33.81], [-11.02, 1.1, 33.69], [-10.05, -1.35, 33.46], [-8.44, 3.42, 33.27], [-8.93, 1.02, 32.41], [-12.88, 1.75, 32.09], [-6.75, 4.27, 31.42], [-11.63, -2.32, 31.18], [-10.77, 1.78, 31.02], [-9.85, -0.73, 31.04], [-8.97, 3.39, 30.78], [-7.3, 1.69, 30.58], [-7.76, -0.7, 29.81], [-11.69, 0.05, 29.52], [-12.15, -2.33, 28.78], [-10.45, 2.46, 28.53], [-9.6, 0.04, 28.33], [-8.66, 4.08, 28.37], [-7.81, 1.66, 28.17], [-12.69, 1.59, 27.93], [-13.13, -0.82, 27.17], [-10.49, -1.71, 26.85], [-10.92, 2.4, 26.08], [-9.26, 0.68, 25.85], [-8.39, -1.69, 25.61], [-7.44, 2.28, 25.67], [-0.02, 4.78, 25.52], [-11.51, -0.22, 25.21], [-11.93, -2.6, 24.5], [-9.25, 3.02, 24.21], [-9.75, 0.65, 23.32], [-8.12, -1.09, 23.15], [-7.22, 2.97, 22.84], [-0.01, 5.46, 22.92], [-12.09, -0.24, 22.9], [-10.35, -1.87, 22.66], [-10.94, 2.3, 22.12]], "largest_force_eV_per_A": 0.02}, "run_times": ["structure search with the learned potential PET-MAD and D3 (164 atoms): 468 s on 16 vCPUs (AMD EPYC).", "r²SCAN+rVV10 relaxation of a slab in our DFT code, 7 runs (80 to 164 atoms): 132 to 859 s each on 16 vCPUs (Intel Xeon).", "r²SCAN+rVV10 single point of a slab in our DFT code, 3 runs (164 atoms): 208 to 481 s each on 60 vCPUs (AMD EPYC, Intel Xeon).", "r²SCAN+rVV10 single point of a slab in our DFT code, 4 runs (80 to 84 atoms): 170 to 206 s each on 16 vCPUs (Intel Xeon)."]}